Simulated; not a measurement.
{"series": "Ions by the loss of F from WF3Clₙ, in the gas", "what_changes": "the number of Cl ligands, n", "about": "These values are gathered from the members' own records, and the series may have further members that aren't given here. A pair of members is compared in the methods that have both. The methods disagree on it if two put it in opposite orders, each by more than any stated margin, and it's otherwise too close to tell if one is within that margin. Signs are counted likewise. A percentage is null where the mean size is within the margin. Agreement between methods doesn't show that they're right.", "quantities": [{"quantity": "the threshold at 0 K of dissociative attachment, with the electron on what is lost, in eV", "methods_and_checks": ["A threshold is the least energy that an electron has to bring for the parts at rest, with no barrier or resonance calculated, and a negative one means that the step gives out energy. Single points in PySCF, in a triple-zeta basis with diffuse functions (quadruple zeta for CCSD(T)), on ωB97X-D3(BJ) structures, with a shared spin–orbit shift and, unless the value is vertical, zero-point energy. A member may never have been made. Each ion has the lowest form that any start reached. Other isomers weren't searched for, and may lie lower. Thresholds of attachment aren't checked against measurements."], "members": [{"member": "e⁻ + WF3 → WF2 + F⁻", "note": "The methods disagree on the spin of WF2: the singlet is lower in r²SCAN-D4, by up to 0.13 eV. The relaxed WF2 is taken as the triplet in every method. The methods disagree on the spin of WF2: the quintet is lower in r²SCAN-D4, by up to 0.09 eV. The relaxed WF2 is taken as the triplet in every method. Its own record has more doubts.", "ωB97M-V": 1.77, "PBE0-D3(BJ)": 2.2, "r²SCAN-D4": 2.46, "B2GP-PLYP-D3(BJ)": 1.86, "CCSD(T)": 1.87}, {"member": "e⁻ + WF3Cl → WF2Cl + F⁻", "note": "The triplet of WF3Cl lies too close to its singlet to be sure of its spin.", "ωB97M-V": 1.85, "PBE0-D3(BJ)": 1.69, "r²SCAN-D4": 2.02, "B2GP-PLYP-D3(BJ)": 1.83, "CCSD(T)": 1.8}, {"member": "e⁻ + WF3Cl2 → WF2Cl2 + F⁻", "ωB97M-V": 1.42, "PBE0-D3(BJ)": 1.51, "r²SCAN-D4": 1.76, "B2GP-PLYP-D3(BJ)": 1.49, "CCSD(T)": 1.45}, {"member": "e⁻ + WF3Cl3 → WF2Cl3 + F⁻", "ωB97M-V": 0.59, "PBE0-D3(BJ)": 0.8, "r²SCAN-D4": 1.18, "B2GP-PLYP-D3(BJ)": 0.81, "CCSD(T)": 0.71}], "agreement": {"margin": 0.05, "all methods": {"on_each_member's_sign": {"agree": 4, "disagree": 0}, "on_each_pair's_order": {"agree": 5, "disagree": 1}}, "PBE0-D3(BJ) against ωB97M-V": {"on_each_member's_sign": {"agree": 4, "disagree": 0}, "on_each_pair's_order": {"agree": 5, "disagree": 1}, "mean_difference": 0.143, "mean_absolute_difference_as_percent_of_the_mean_size": 15.8, "mean_absolute_difference_in_changes_between_members_as_percent_of_their_mean_size": 45.8}, "r²SCAN-D4 against ωB97M-V": {"on_each_member's_sign": {"agree": 4, "disagree": 0}, "on_each_pair's_order": {"agree": 5, "disagree": 1}, "mean_difference": 0.448, "mean_absolute_difference_as_percent_of_the_mean_size": 31.8, "mean_absolute_difference_in_changes_between_members_as_percent_of_their_mean_size": 43.8}, "B2GP-PLYP-D3(BJ) against ωB97M-V": {"on_each_member's_sign": {"agree": 4, "disagree": 0}, "on_each_pair's_order": {"agree": 5, "disagree": 0, "too_close_to_tell": 1}, "mean_difference": 0.09, "mean_absolute_difference_as_percent_of_the_mean_size": 7.1, "mean_absolute_difference_in_changes_between_members_as_percent_of_their_mean_size": 17.9}, "CCSD(T) against ωB97M-V": {"on_each_member's_sign": {"agree": 4, "disagree": 0}, "on_each_pair's_order": {"agree": 5, "disagree": 1}, "mean_difference": 0.05, "mean_absolute_difference_as_percent_of_the_mean_size": 5.3, "mean_absolute_difference_in_changes_between_members_as_percent_of_their_mean_size": 14.0}}}, {"quantity": "the threshold at 0 K of dissociative ionisation, in eV", "methods_and_checks": ["A threshold is the least energy that an electron has to bring for the parts at rest, with no barrier or resonance calculated, and a negative one means that the step gives out energy. Single points in PySCF, in a triple-zeta basis with diffuse functions (quadruple zeta for CCSD(T)), on ωB97X-D3(BJ) structures, with a shared spin–orbit shift and, unless the value is vertical, zero-point energy. A member may never have been made. Each ion has the lowest form that any start reached. Other isomers weren't searched for, and may lie lower. The check that follows covers only the members that are marked as within it. On 16 measured thresholds of dissociative ionisation (of halomethanes, three hydrides and three carbonyls), ωB97M-V is off by a mean of 0.25 eV (2.1%), which passes the limit of 3% that was set beforehand, as do its trends."], "members": [{"member": "e⁻ + WF3 → WF2⁺ + F + 2 e⁻", "note": "The doublet of WF3 lies too close to its quartet to be sure of its spin.", "ωB97M-V": 13.86, "PBE0-D3(BJ)": 13.78, "r²SCAN-D4": 13.87, "B2GP-PLYP-D3(BJ)": 13.79, "CCSD(T)": 13.75}, {"member": "e⁻ + WF3Cl → WF2Cl⁺ + F + 2 e⁻", "note": "The triplet of WF3Cl lies too close to its singlet to be sure of its spin. The singlet of WF2Cl⁺ lies too close to its triplet to be sure of its spin.", "ωB97M-V": 13.59, "PBE0-D3(BJ)": 13.3, "r²SCAN-D4": 13.56, "B2GP-PLYP-D3(BJ)": 13.51, "CCSD(T)": 13.56}, {"member": "e⁻ + WF3Cl2 → WF2Cl2⁺ + F + 2 e⁻", "ωB97M-V": 13.06, "PBE0-D3(BJ)": 12.9, "r²SCAN-D4": 13.04, "B2GP-PLYP-D3(BJ)": 12.96, "CCSD(T)": 13.02}, {"member": "e⁻ + WF3Cl3 → WF2Cl3⁺ + F + 2 e⁻", "ωB97M-V": 12.74, "PBE0-D3(BJ)": 12.64, "r²SCAN-D4": 12.83, "B2GP-PLYP-D3(BJ)": 12.67, "CCSD(T)": 12.73}], "agreement": {"margin": 0.05, "all methods": {"on_each_member's_sign": {"agree": 4, "disagree": 0}, "on_each_pair's_order": {"agree": 6, "disagree": 0}}, "PBE0-D3(BJ) against ωB97M-V": {"on_each_member's_sign": {"agree": 4, "disagree": 0}, "on_each_pair's_order": {"agree": 6, "disagree": 0}, "mean_difference": -0.157, "mean_absolute_difference_as_percent_of_the_mean_size": 1.2, "mean_absolute_difference_in_changes_between_members_as_percent_of_their_mean_size": 17.7}, "r²SCAN-D4 against ωB97M-V": {"on_each_member's_sign": {"agree": 4, "disagree": 0}, "on_each_pair's_order": {"agree": 6, "disagree": 0}, "mean_difference": 0.0125, "mean_absolute_difference_as_percent_of_the_mean_size": 0.3, "mean_absolute_difference_in_changes_between_members_as_percent_of_their_mean_size": 10.0}, "B2GP-PLYP-D3(BJ) against ωB97M-V": {"on_each_member's_sign": {"agree": 4, "disagree": 0}, "on_each_pair's_order": {"agree": 6, "disagree": 0}, "mean_difference": -0.08, "mean_absolute_difference_as_percent_of_the_mean_size": 0.6, "mean_absolute_difference_in_changes_between_members_as_percent_of_their_mean_size": 2.6}, "CCSD(T) against ωB97M-V": {"on_each_member's_sign": {"agree": 4, "disagree": 0}, "on_each_pair's_order": {"agree": 6, "disagree": 0}, "mean_difference": -0.0475, "mean_absolute_difference_as_percent_of_the_mean_size": 0.4, "mean_absolute_difference_in_changes_between_members_as_percent_of_their_mean_size": 8.0}}}, {"quantity": "the threshold at 0 K of dissociative attachment, with the electron on what remains, in eV", "methods_and_checks": ["A threshold is the least energy that an electron has to bring for the parts at rest, with no barrier or resonance calculated, and a negative one means that the step gives out energy. Single points in PySCF, in a triple-zeta basis with diffuse functions (quadruple zeta for CCSD(T)), on ωB97X-D3(BJ) structures, with a shared spin–orbit shift and, unless the value is vertical, zero-point energy. A member may never have been made. Each ion has the lowest form that any start reached. Other isomers weren't searched for, and may lie lower. Thresholds of attachment aren't checked against measurements."], "members": [{"member": "e⁻ + WF3 → WF2⁻ + F", "note": "The methods disagree on the spin of WF2⁻: the doublet is lower in r²SCAN-D4, by up to 0.04 eV. The relaxed WF2⁻ is taken as the quartet in every method. The doublet of WF3 lies too close to its quartet to be sure of its spin.", "ωB97M-V": 4.16, "PBE0-D3(BJ)": 4.36, "r²SCAN-D4": 4.67, "B2GP-PLYP-D3(BJ)": 4.26, "CCSD(T)": 4.14}, {"member": "e⁻ + WF3Cl → WF2Cl⁻ + F", "note": "The triplet of WF3Cl lies too close to its singlet to be sure of its spin.", "ωB97M-V": 3.83, "PBE0-D3(BJ)": 3.74, "r²SCAN-D4": 4.12, "B2GP-PLYP-D3(BJ)": 3.83, "CCSD(T)": 3.74}, {"member": "e⁻ + WF3Cl2 → WF2Cl2⁻ + F", "ωB97M-V": 2.14, "PBE0-D3(BJ)": 2.38, "r²SCAN-D4": 2.72, "B2GP-PLYP-D3(BJ)": 2.31, "CCSD(T)": 2.13}, {"member": "e⁻ + WF3Cl3 → WF2Cl3⁻ + F", "note": "CCSD(T) is unsure, since its triples move it by 0.79 eV for this value.", "ωB97M-V": 0.73, "PBE0-D3(BJ)": 1.07, "r²SCAN-D4": 1.72, "B2GP-PLYP-D3(BJ)": 1.19, "CCSD(T)": 0.93}], "agreement": {"margin": 0.05, "all methods": {"on_each_member's_sign": {"agree": 4, "disagree": 0}, "on_each_pair's_order": {"agree": 6, "disagree": 0}}, "PBE0-D3(BJ) against ωB97M-V": {"on_each_member's_sign": {"agree": 4, "disagree": 0}, "on_each_pair's_order": {"agree": 6, "disagree": 0}, "mean_difference": 0.173, "mean_absolute_difference_as_percent_of_the_mean_size": 8.0, "mean_absolute_difference_in_changes_between_members_as_percent_of_their_mean_size": 11.1}, "r²SCAN-D4 against ωB97M-V": {"on_each_member's_sign": {"agree": 4, "disagree": 0}, "on_each_pair's_order": {"agree": 6, "disagree": 0}, "mean_difference": 0.593, "mean_absolute_difference_as_percent_of_the_mean_size": 21.8, "mean_absolute_difference_in_changes_between_members_as_percent_of_their_mean_size": 18.1}, "B2GP-PLYP-D3(BJ) against ωB97M-V": {"on_each_member's_sign": {"agree": 4, "disagree": 0}, "on_each_pair's_order": {"agree": 6, "disagree": 0}, "mean_difference": 0.182, "mean_absolute_difference_as_percent_of_the_mean_size": 6.7, "mean_absolute_difference_in_changes_between_members_as_percent_of_their_mean_size": 12.1}, "CCSD(T) against ωB97M-V": {"on_each_member's_sign": {"agree": 4, "disagree": 0}, "on_each_pair's_order": {"agree": 6, "disagree": 0}, "mean_difference": 0.02, "mean_absolute_difference_as_percent_of_the_mean_size": 2.9, "mean_absolute_difference_in_changes_between_members_as_percent_of_their_mean_size": 7.3}}}]}